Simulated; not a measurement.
{"formula": "Cs2SrYbAs2", "space_group": "P-4m2", "property": "effective masses", "method": {"name": "r²SCAN+rVV10 without spin–orbit coupling or phonons, as the bare bands' conductivity masses, averaged over each edge's carriers at 300 K", "program": "The DFT code and BoltzTraP2 26.3.1", "known_error": "Our tests don't cover masses that fail their checks, or that are from a gap under 0.1 eV."}, "notes": ["Values are capped at 50 mₑ. A heavier mass is only rough, and the interpolation's noise can make it far too light.", "The remaining notes are on the crystal's structure and ground state.", "r²SCAN binds trivalent Yb too weakly, by about 0.6 eV for each Yb atom beyond its usual error, and divalent YbCl₂ by 0.4, in our tests against measurement.", "r²SCAN puts ytterbium's filled 4f states too high, so the real gap may be much wider than r²SCAN's."], "caution": "Some of these results are doubtful; see the notes after them.", "structure": {"cell": {"a": 5.261, "c": 8.246}, "sites": [["Cs", "2g", 0, 0.5, 0.3763], ["Sr", "1a", 0, 0, 0], ["Yb", "1b", 0.5, 0.5, 0], ["As", "2g", 0, 0.5, 0.8178]], "relaxed_in": "r²SCAN+rVV10", "starting_structure": "a calculated one from the Open Quantum Materials Database"}, "values": {"electron_mass_mₑ": null, "hole_mass_mₑ": null}, "ground_state": {"method": "r²SCAN+rVV10", "program": "dft", "energy_above_hull_meV_per_atom": 30, "magnetic_order": "none"}, "notes_on_the_results": {"notes": ["Carrier masses, by BoltzTraP2 on the DFT code's bands in r²SCAN+rVV10 without spin–orbit coupling, whose gap is 0.07 eV. They are averaged over the carriers in all of a band edge's valleys at 300 K, with one relaxation time. Below, k is in the reciprocal axes of the conventional cell. The figures in these notes are only a guide, and aren't given as values.", "Electrons, whose edge lies at Γ: 0.39 mₑ in the ab plane and 0.81 along c, with a harmonic mean of 0.48. Their density-of-states mass, with all bands and valleys, is 0.52 mₑ. At the edge's own wavevector, the next band lies 0.22 eV higher. Among the states within 0.1 eV of the edge, that vertical distance is no smaller.", "Holes, whose edge lies at a point near k = (0.32, 0.32, 0.48): 200 mₑ in the ab plane and 570 along c, with a harmonic mean of 250. Their density-of-states mass, with all bands and valleys, is 76 mₑ. At the edge's own wavevector, the next band lies 0.02 eV lower. Among the states within 0.1 eV of the edge, that vertical distance falls to zero.", "With a gap under 0.1 eV the masses are unsure, since a slight error in the levels could close it, or change a light mass greatly.", "r²SCAN+rVV10 puts ytterbium's filled 4f states too high, so the holes here may be theirs where a real crystal's aren't.", "The remaining notes are on the crystal's structure and ground state.", "Spin–orbit coupling takes the ground state's density of states at the Fermi level from 0.00 to 6.77 per eV per atom."]}, "run_times": {"this_property": ["r²SCAN+rVV10 single point with band energies, 5 runs (6 atoms, 192 k-points): from 17 s (bands at 1 k-point) to 33 s (bands at 76 k-points) on 4 vCPUs (Intel Xeon), summing to 2.2 min.", "r²SCAN+rVV10 single point with band energies, 2 runs (6 atoms, 192 k-points, bands at 320 k-points): 10 to 22 s each on 16 vCPUs.", "BoltzTraP2, band interpolation and Boltzmann transport (6 atoms, 9 bands, 176 irreducible k-points): 9 s on 4 vCPUs (AMD EPYC).", "Together these used 18 vCPU-minutes."]}}